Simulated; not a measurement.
{"formula": "K2Cu2MnBr6", "space_group": "C2/m", "property": "effective masses", "method": {"name": "r²SCAN+U+rVV10 without spin–orbit coupling or phonons, as the bare bands' conductivity masses, averaged over each edge's carriers at 300 K", "program": "The DFT code and BoltzTraP2 26.3.1", "known_error": "We have no test on magnets, whose masses depend strongly on the functional and the U."}, "notes": ["A carrier's mass is the harmonic mean over directions.", "The distance to the next band is the least at one k-point, among the states within 0.1 eV of the edge.", "The moments are held in their order, which a real crystal may have lost at 300 K. Another order, even of nearly the same energy, can halve or double a heavy mass.", "These masses can depend strongly on the U, and with the same U two codes differed by a quarter in one of our tests. Real carriers in such a crystal may hop as small polarons, which are left out.", "The remaining notes are on the crystal's structure and ground state.", "r²SCAN binds monovalent Cu in halides too weakly against divalent Cu and the metal, by 0.3 to 0.5 eV for each Cu atom in our tests against measurement. So it makes the real CuCl, CuBr and CuI unstable, and halides with less Cu too stable.", "In our tests on five chlorides and bromides, the gap in r²SCAN with a U was up to 1.5 eV too narrow.", "r²SCAN+U+rVV10 can choose the wrong magnetic order, or give one to a crystal that really has none."], "structure": {"cell": {"a": 13.151, "b": 7.478, "c": 7.472, "beta": 122.03}, "sites": [["K", "4i", 0.2403, 0, 0.712], ["Cu", "4i", 0.4466, 0, 0.296], ["Mn", "2a", 0, 0, 0], ["Br", "4i", 0.2375, 0, 0.1412], ["Br", "8j", 0.053, 0.2434, 0.2997]], "relaxed_in": "r²SCAN+U+rVV10 (U = 1.7 eV on Mn)", "starting_structure": "a calculated one from the Alexandria database"}, "values": {"electron_mass_mₑ": 0.42, "electron_masses_by_direction_mₑ": {"along b": 0.31, "at 14° from c": 0.5, "at 14° from the normal to the bc plane": 0.55}, "electron_density_of_states_mass_mₑ": 0.42, "effective_density_of_conduction_states_at_300_K_per_cm3": 6.9e+18, "distance_to_the_next_conduction_band_of_its_spin_eV": 0.79, "hole_mass_mₑ": 2.5, "hole_masses_by_direction_mₑ": {"along b": 1.1, "at 7° from a": 3.7, "at 7° from the normal to the ab plane": 34}, "hole_density_of_states_mass_mₑ": 4.2, "effective_density_of_valence_states_at_300_K_per_cm3": 2.2e+20, "distance_to_the_next_valence_band_of_its_spin_eV": 0.05}, "ground_state": {"method": "r²SCAN+U+rVV10", "program": "dft", "energy_above_hull_meV_per_atom": 67, "magnetic_order": "antiferromagnetic"}, "notes_on_the_results": {"notes": ["The magnetic cell is twice as large as the crystal's primitive cell. That folds the bands, so the next band can be the same one, brought from another wavevector."]}, "run_times": {"this_property": ["r²SCAN+U+rVV10 single point with band energies, 7 runs (22 atoms, 64 k-points, spin-polarised): from 42 s (bands at 1 k-point) to 2.8 min (bands at 264 k-points) on 16 vCPUs, summing to 13 min.", "BoltzTraP2, band interpolation and Boltzmann transport (22 atoms, 18 bands, 673 irreducible k-points): 34 s on 4 vCPUs (Intel Xeon).", "Together these used 3.6 vCPU-hours."]}}